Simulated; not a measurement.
{"formula": "Rb2KRhF6", "space_group": "Fm-3m", "property": "Seebeck coefficient against doping and temperature", "of": {"carriers": "holes"}, "method": {"name": "Boltzmann equation at a constant relaxation time, on HSE06's bands with spin–orbit coupling, as our own script fitted them to its levels and r²SCAN's", "program": "The DFT code and BoltzTraP2 26.3.1", "known_error": "In our only tests with gaps over 1 eV in r²SCAN, on three oxides and TiCoSb, whose gaps reach 2.2 eV, it fell short of all 14 measured coefficients, typically by a third."}, "notes": ["BoltzTraP2 interpolated the bands from 29 k-points that symmetry leaves distinct, and misses further points near the edges by about 1 meV.", "Each mass is that of one parabolic band with as many holes and the same conductivity or Seebeck coefficient.", "While one sign of carrier conducts, the coefficient depends on how the relaxation time changes with energy, and not on its length. The second set of values has scattering in proportion to the density of states, which in doped crystals missed measurements by more, nearly always falling short, and sometimes had the wrong sign.", "Doping only moves the Fermi level in the static crystal's bands, which is crude at 10²¹ per cm³. Phonon drag and polarons are left out, and whether the crystal can be so doped or so heated isn't calculated.", "The remaining notes are on the crystal's structure and ground state.", "In our tests on compounds of Rh, Ir, Pd, Pt or Au with oxygen or a halogen, the gap in r²SCAN was typically 30 to 50% narrower than HSE06's, which may itself be too wide."], "caution": "Some of these results are doubtful; see the notes after them.", "structure": {"cell": {"a": 8.902}, "sites": [["Rb", "8c", 0.25, 0.25, 0.25], ["K", "4a", 0, 0, 0], ["Rh", "4b", 0.5, 0.5, 0.5], ["F", "24e", 0.2776, 0, 0]], "relaxed_in": "r²SCAN", "starting_structure": "a measured one from the Crystallography Open Database"}, "values": {"net_doping_per_cm3": [1e+18, 1e+19, 1e+20, 1e+21], "seebeck_coefficient_microvolt_per_K": {"300 K": [820, 621, 422, 218], "600 K": [829, 630, 432, 228], "900 K": [854, 656, 458, 258]}, "seebeck_coefficient_with_scattering_by_density_of_states_microvolt_per_K": {"300 K": [853, 655, 456, 255], "600 K": [849, 651, 452, 248], "900 K": [859, 660, 462, 260]}, "conductivity_over_relaxation_time_1e18_per_ohm_m_s": {"300 K": [0.0004, 0.004, 0.039, 0.37], "600 K": [0.00024, 0.0024, 0.024, 0.22], "900 K": [0.00018, 0.0018, 0.018, 0.17]}, "fermi_level_below_the_valence_band_top_eV": {"300 K": [-0.22, -0.16, -0.1, -0.04], "600 K": [-0.46, -0.34, -0.22, -0.1], "900 K": [-0.7, -0.53, -0.35, -0.16]}, "conductivity_mass_in_electron_masses": {"300 K": [71, 71, 72, 76], "600 K": [120, 120, 120, 130], "900 K": [160, 160, 160, 170]}, "seebeck_mass_in_electron_masses": {"300 K": [13, 13, 12, 11], "600 K": [6.7, 6.7, 6.7, 6.1], "900 K": [5.5, 5.5, 5.4, 5.2]}, "highest_power_factor_over_relaxation_time_1e10_W_per_m_K2_s": {"300 K": 1.8, "600 K": 1.2, "900 K": 1.1}, "doping_at_that_power_factor_per_cm3": {"300 K": 1e+21, "600 K": 1e+21, "900 K": 1e+21}, "seebeck_coefficient_at_that_power_factor_microvolt_per_K": {"300 K": 218, "600 K": 228, "900 K": 258}, "gap_of_these_bands_eV": 4.6}, "ground_state": {"method": "r²SCAN", "program": "dft", "energy_above_hull_meV_per_atom": 0, "magnetic_order": "none"}, "notes_on_the_results": {"notes": ["The holes are so heavy that they may hop rather than move in bands, which the calculation assumes.", "The bands are r²SCAN's, corrected by a fit to HSE06's own levels at 29 k-points. Near the edges the fit misses a point that is left out of it by about 1 meV, on average.", "The bands have a gap of 4.60 eV, against a gap of 2.71 eV in r²SCAN with spin–orbit coupling.", "Within 0.3 eV of their top, the valence bands have maxima at X (one valley), at X (3 valleys, 0.23 eV lower) and at L (one valley, 0.29 eV lower). Valleys with a barrier of under 15 meV between them count as one.", "The highest power factor is sought among the dopings of 10¹⁷ to 10²¹ per cm³ that give the coefficient the carriers' own sign, and leave the Fermi level within 0.5 eV of the gap. At 300, 600 and 900 K it is still rising at one of those limits."]}, "run_times": {"this_property": ["r²SCAN+SOC single point with band energies, 2 runs (10 atoms, 4×4×4 k-mesh): 6 s (bands at 16 k-points) and 9 s (bands at 33 k-points) on 16 vCPUs (AMD EPYC).", "r²SCAN+SOC single point with band energies (10 atoms, 4×4×4 k-mesh, bands at 4 k-points): 9 s on 4 vCPUs (AMD EPYC).", "Gaussian-process model of a hybrid's correction to the bands, 3 runs: 1 s each on 4 vCPUs (Intel Xeon), summing to 3 s.", "HSE06+SOC single point with band energies, 2 runs (10 atoms, 3×3×3 k-mesh, light settings): 25 s (bands at 4 k-points) and 47 s (bands at 21 k-points) on 16 vCPUs (AMD EPYC).", "BoltzTraP2, band interpolation and Boltzmann transport (10 atoms, 5 bands, 29 irreducible k-points): 5 s on 4 vCPUs (Intel Xeon).", "BoltzTraP2, band interpolation and search for valleys (10 atoms, 5 bands, 29 irreducible k-points): 2 s on 4 vCPUs (Intel Xeon).", "Together these used 24 vCPU-minutes."]}}